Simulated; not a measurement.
{"series": "Reductive elimination of H–X from WHX5, in the gas", "what_changes": "the ligand X", "about": "These values are gathered from the members' own records, and the series may have further members that aren't given here. A pair of members is compared in the methods that have both. The methods disagree on it if two put it in opposite orders, each by more than any stated margin, and it's otherwise too close to tell if one is within that margin. Signs are counted likewise. A percentage is null where the mean size is within the margin. Agreement between methods doesn't show that they're right.", "quantities": [{"quantity": "the reaction's enthalpy at 298 K, in kJ/mol", "methods_and_checks": ["Single points, in Gaussian bases, on PBE0-D3(BJ) structures, with shared vibrational and spin–orbit terms. CCSD(T) is in a triple-zeta basis, with MP2's correction to quadruple zeta. A member may never have been made. The check that follows covers only the members that are marked as within it. On 16 measured enthalpies of reductive elimination (of H2, CH4, SiH4 or a halogen, mostly from groups 13 and 14), ωB97M-V is off by a mean of 11 kJ/mol (3.7%), and passes the marks that were set beforehand."], "members": [{"member": "WHF5 (X = F)", "ωB97M-V": 76.8, "PBE0-D3(BJ)": 102.9, "r²SCAN-D4": 140.2, "ωB97M(2)": 82.0, "CCSD(T)": 73.5}, {"member": "WHCl5 (X = Cl)", "ωB97M-V": -46.9, "PBE0-D3(BJ)": -18.8, "r²SCAN-D4": 2.1, "ωB97M(2)": -18.6, "CCSD(T)": -27.1}, {"member": "WHBr5 (X = Br)", "note": "ωB97M-V's reaction energy is 28 kJ/mol below CCSD(T)'s -12 (both electronic), so the main value is unsure.", "ωB97M-V": -46.7, "PBE0-D3(BJ)": -12.4, "r²SCAN-D4": 0.5, "ωB97M(2)": -6.8, "CCSD(T)": -18.8}], "agreement": {"margin": 4.0, "all methods": {"on_each_member's_sign": {"agree": 1, "disagree": 0, "too_close_to_tell": 2}, "on_each_pair's_order": {"agree": 2, "disagree": 0, "too_close_to_tell": 1}}, "PBE0-D3(BJ) against ωB97M-V": {"on_each_member's_sign": {"agree": 3, "disagree": 0}, "on_each_pair's_order": {"agree": 2, "disagree": 0, "too_close_to_tell": 1}, "mean_difference": 29.5, "mean_absolute_difference_as_percent_of_the_mean_size": 51.9, "mean_absolute_difference_in_changes_between_members_as_percent_of_their_mean_size": 6.6}, "r²SCAN-D4 against ωB97M-V": {"on_each_member's_sign": {"agree": 1, "disagree": 0, "too_close_to_tell": 2}, "on_each_pair's_order": {"agree": 2, "disagree": 0, "too_close_to_tell": 1}, "mean_difference": 53.2, "mean_absolute_difference_as_percent_of_the_mean_size": 93.7, "mean_absolute_difference_in_changes_between_members_as_percent_of_their_mean_size": 13.1}, "ωB97M(2) against ωB97M-V": {"on_each_member's_sign": {"agree": 3, "disagree": 0}, "on_each_pair's_order": {"agree": 2, "disagree": 0, "too_close_to_tell": 1}, "mean_difference": 24.5, "mean_absolute_difference_as_percent_of_the_mean_size": 43.1, "mean_absolute_difference_in_changes_between_members_as_percent_of_their_mean_size": 28.1}, "CCSD(T) against ωB97M-V": {"on_each_member's_sign": {"agree": 3, "disagree": 0}, "on_each_pair's_order": {"agree": 2, "disagree": 0, "too_close_to_tell": 1}, "mean_difference": 14.8, "mean_absolute_difference_as_percent_of_the_mean_size": 29.9, "mean_absolute_difference_in_changes_between_members_as_percent_of_their_mean_size": 25.2}}}]}